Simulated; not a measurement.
{"formula": "Zn0.933Cr0.067Te", "space_group": "F-43m", "property": "random alloy", "of": {"alloy": "Zn1-xCrxTe", "x": 0.067}, "method": {"name": "r²SCAN+rVV10 on a special quasirandom cell of 60 atoms, at 0 K and without the entropy of mixing", "program": "The DFT code, and icet 4.0 for the arrangement", "known_error": "We have no test on such alloys, and in our tests on eight alloys of two metals, the mixing energy missed the measured or fitted one by 17 meV per atom on average, and by 48 in Cu–Au."}, "notes": ["In our tests two codes' mixing energies differed by up to 1.3 meV per atom, which here would be 0.04 eV in the interaction parameter.", "The cell's spins were started in the ferromagnetic order that was found for CrTe. No other start was tried, so a lower state may exist, and a real alloy's spins may be disordered. The mixing energy is taken from each end member's own lowest state, which for ZnTe has no moments.", "In our tests on metals, r²SCAN made strong magnets' moments 14% too large on average, and gave moments to many that have no magnetic order, which can also shift a mixing energy.", "Without a U, r²SCAN's gap in a compound with moments on an open d shell can be several times too narrow, or missing.", "The cell holds only 2 Cr atoms, so it is a rough stand-in for a random alloy.", "The distances are means over each shared site's 4 nearest atoms.", "The formation energy is relative to hcp Zn, antiferromagnetic bcc Cr and trigonal Te."], "caution": "Some of these results are doubtful; see the notes after them.", "values": {"mixing_energy_meV_per_atom": 12.3, "interaction_parameter_eV_per_shared_site": 0.395, "formation_energy_eV_per_atom": -0.497, "net_spin_moment_μB_per_atom": 0.13, "mean_sizes_of_spin_moments_in_atomic_spheres_μB": {"Cr": 3.6}, "density_g_per_cm3": 5.65, "volume_Å3_per_atom": 28.22, "volume_above_vegards_law_percent": 0.0, "mean_nearest_neighbour_distances_Å": {"Zn–Te": 2.63, "Cr–Te": 2.69}}, "structure": {"cell": {"a": 6.089}, "sites": [[{"Zn": 0.933, "Cr": 0.067}, "4a", 0, 0, 0], ["Te", "4c", 0.25, 0.25, 0.25]], "relaxed_in": "r²SCAN+rVV10", "starting_structure": "one between the relaxed ZnTe and CrTe, both begun in the structure of ZnTe, which is a measured one from the Crystallography Open Database"}, "ground_state": {"method": "r²SCAN+rVV10", "program": "dft", "energy_above_hull_meV_per_atom": 28}, "notes_on_the_results": {"notes": ["The cell has no gap in r²SCAN+rVV10, so HSE06 wasn't run.", "By a learned potential, CrTe would distort in this structure and gain 4 meV per atom. Its energy and volume leave that out, while the alloy's cell was free to distort, so the mixing energy may be too low, and the departure from Vegard's law may be the distortion's.", "Among measured and predicted phases the hull is of ZnTe (F-43m), Cr3Te4 (C2/m) and Cr, and lies 16 meV per atom below the end members in this structure, from which the mixing energy is taken.", "The mixing energy takes the end members on the cell's own k-points, and would be 12.1 meV per atom with them on their usual meshes. In our tests on small cells of metals, the k-points left errors of up to 4 meV per atom in the mixing energy.", "The structure is the supercell's average, in ZnTe's symmetry, and the atoms lie up to 0.24 Å from its sites. A learned potential took the relaxation's first steps, and DFT finished it."]}, "run_times": {"this_property": ["The learned potential PET-MAD, first guess at the structure, which DFT may not use (2 atoms): 14 s on 4 vCPUs (Intel Xeon).", "r²SCAN+rVV10 single point, 3 runs (2 atoms): from 3 s (6×6×6 k-mesh, spin-polarised) to 3 s (5×5×5 k-mesh) on 4 vCPUs, summing to 9 s.", "r²SCAN+rVV10 relaxation (2 atoms, 6×6×6 k-mesh, 4 steps): 3 s on 4 vCPUs (AMD EPYC 9R45).", "r²SCAN+rVV10 single point with band energies, 2 runs (2 atoms, 6×6×6 k-mesh): 3 s (bands at 45 k-points) and 3 s (bands at 9 k-points) on 4 vCPUs (Intel Xeon 6975P-C).", "r²SCAN+rVV10+SOC single point with band energies, 2 runs (2 atoms, 5×5×5 k-mesh): 3 s (with a search for the band edges over many further k-points) and 4 s (bands at 8 k-points) on 4 vCPUs.", "The learned potential PET-OMat, first guess at the structure, which DFT may not use (2 atoms): 8 s on 4 vCPUs (AMD EPYC).", "r²SCAN+rVV10 single point, 7 runs: from 6 s (2 atoms, 6×6×6 k-mesh, spin-polarised) to 77 s (2 atoms, 1,920 k-points, spin-polarised) on 4 vCPUs (Intel Xeon), summing to 2.9 min.", "r²SCAN+rVV10 single point, 3 runs (spin-polarised): from 5 s (8 atoms, 256 k-points, light settings) to 4.0 min (60 atoms, 4×4×4 k-mesh) on 16 vCPUs, summing to 4.3 min.", "r²SCAN+rVV10 relaxation (2 atoms, 12×12×12 k-mesh, spin-polarised, 4 steps): 16 s on 4 vCPUs (Intel Xeon).", "r²SCAN+rVV10 relaxation, 6 runs (spin-polarised): from 3 s (2 atoms, 15×15×15 k-mesh, 3 steps) to 11 min (60 atoms, 3×3×3 k-mesh, 6 steps) on 16 vCPUs, summing to 12 min.", "r²SCAN+rVV10 single point with band energies, 3 runs (2 atoms, 15×15×15 k-mesh, spin-polarised): from 21 s (bands at 17 k-points) to 27 s (bands at 132 k-points) on 4 vCPUs (Intel Xeon), summing to 70 s.", "The learned potential PET-OMat, relaxations of the shaken end members, with the choice of their supercell (60 atoms): 2.0 min on 4 vCPUs (AMD EPYC).", "icet and the learned potential PET-OMat, search for a special quasirandom structure, and its relaxation to start DFT from (60 atoms): 19 s on 4 vCPUs (AMD EPYC).", "Together these used 4.9 vCPU-hours.", "Of these, the runs added for a random alloy's supercell (methods run: a learned potential, r²SCAN+rVV10) used 4.9 vCPU-hours.", "A calculation may also rest on runs that weren't added for it.", "Its runs, timed or not, include those on its pure end members."]}}